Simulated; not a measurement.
{"formula": "Mo0.75Ge0.25O2", "space_group": "P4_2/mnm", "property": "random alloy", "of": {"alloy": "Mo1-xGexO2", "x": 0.25}, "method": {"name": "r²SCAN+U (U = 2.7 eV on Mo) on a special quasirandom cell of 60 atoms, at 0 K and without the entropy of mixing", "program": "The DFT code, and icet 4.0 for the arrangement", "known_error": "We have no test on such alloys, and in our tests on eight alloys of two metals, the mixing energy missed the measured or fitted one by 17 meV per atom on average, and by 48 in Cu–Au."}, "notes": ["r²SCAN+U can choose the wrong magnetic order for an end member, or give one to a crystal that really has none.", "The distances are means over each shared site's 6 nearest atoms.", "The formation energy is relative to diamond Ge, Mo's fitted energy and O₂'s fitted energy."], "caution": "Some of these results are doubtful; see the notes after them.", "structure": {"cell": {"a": 4.594, "c": 3.127}, "sites": [[{"Mo": 0.75, "Ge": 0.25}, "2a", 0, 0, 0], ["O", "4f", 0.3029, 0.3029, 0]], "relaxed_in": "r²SCAN+U", "starting_structure": "one between the relaxed MoO2 and GeO2, both begun in the structure of MoO2, which is a calculated one from the Materials Project"}, "values": {"mixing_energy_meV_per_atom": 31.2, "interaction_parameter_eV_per_shared_site": 0.499, "formation_energy_eV_per_atom": -1.987, "net_spin_moment_μB_per_atom": 0.5, "mean_sizes_of_spin_moments_in_atomic_spheres_μB": {"Mo": 1.18}, "density_g_per_cm3": 6.14, "volume_Å3_per_atom": 11.0, "volume_above_vegards_law_percent": 0.3, "mean_nearest_neighbour_distances_Å": {"Mo–O": 2.03, "Ge–O": 1.93}}, "ground_state": {"method": "r²SCAN+U", "program": "dft", "energy_above_hull_meV_per_atom": 31}, "notes_on_the_results": {"notes": ["The cell has no gap in r²SCAN+U, so HSE06 wasn't run.", "The mixing energy takes the end members on the cell's own k-points, and would be 31.1 meV per atom with them on their usual meshes. In our tests on small cells of metals, the k-points left errors of up to 4 meV per atom in the mixing energy.", "The cell's spins were started in the ferromagnetic order that was found for MoO2, with its ions' orbitals filled as in the end members. No other start was tried, so a lower state may exist, and a real alloy's spins may be disordered. The mixing energy is taken from each end member's own lowest state, which for GeO2 has no moments.", "The cell comes out as a metal with its U, which suits insulators: a U favours moments, and an order of charges or orbitals that would open a gap can be missed.", "The structure is the supercell's average, in MoO2's symmetry, and the atoms lie up to 0.15 Å from its sites. A learned potential took the relaxation's first steps, and DFT finished it."]}, "run_times": {"this_property": ["r²SCAN+U single point, 32 runs: from 3 s (6 atoms, 72 k-points, spin-polarised, light settings) to 52 s (24 atoms, 324 k-points, spin-polarised) on 4 vCPUs, summing to 6.0 min.", "r²SCAN+U single point, 4 runs (spin-polarised): from 5 s (6 atoms, 1,296 k-points) to 19 s (24 atoms, 324 k-points) on 16 vCPUs (AMD EPYC), summing to 38 s.", "r²SCAN+U search for the lowest filling of the orbitals, 3 runs (6 atoms, 54 k-points, spin-polarised, light settings): 5 s to 1.7 min each on 4 vCPUs (Intel Xeon), summing to 2.0 min.", "r²SCAN+U relaxation, 3 runs (6 atoms, spin-polarised): from 12 s (512 k-points, 3 steps) to 19 s (192 k-points, 5 steps) on 4 vCPUs, summing to 50 s.", "r²SCAN+U relaxation, 4 runs (spin-polarised): from 8 s (12 atoms, 175 k-points, 7 steps) to 18 s (24 atoms, 128 k-points, 7 steps) on 16 vCPUs (AMD EPYC), summing to 48 s.", "r²SCAN+U single point with band energies, 2 runs (6 atoms, 1,296 k-points, spin-polarised): 13 s (bands at 15 k-points) and 33 s (bands at 282 k-points) on 4 vCPUs.", "The learned potential PET-MAD, first guess at the structure, which DFT may not use (6 atoms): 11 s on 4 vCPUs (Intel Xeon).", "r²SCAN single point, 3 runs (6 atoms): from 4 s (648 k-points) to 8 s (180 k-points, spin-polarised) on 4 vCPUs, summing to 20 s.", "r²SCAN single point (6 atoms, 1,680 k-points): 8 s on 16 vCPUs (AMD EPYC).", "r²SCAN relaxation, 3 runs (6 atoms): from 6 s (175 k-points, 2 steps) to 10 s (175 k-points, 7 steps) on 4 vCPUs (Intel Xeon), summing to 24 s.", "r²SCAN single point with band energies, 2 runs (6 atoms, 648 k-points): 7 s (bands at 3 k-points) and 9 s (bands at 118 k-points) on 4 vCPUs (Intel Xeon).", "The learned potential PET-OMat, relaxations of the shaken end members, with the choice of their supercell (60 atoms): 18 s on 4 vCPUs (Intel Xeon).", "icet and the learned potential PET-OMat, search for a special quasirandom structure, and its relaxation to start DFT from (60 atoms): 31 s on 4 vCPUs (Intel Xeon).", "r²SCAN+U relaxation (60 atoms, 4×4×4 k-mesh, spin-polarised, 6 steps): 5.7 min on 16 vCPUs (AMD EPYC).", "r²SCAN+U single point, 2 runs (spin-polarised): 26 s (6 atoms, 1,680 k-points) and 5.9 min (60 atoms, 168 k-points) on 16 vCPUs (AMD EPYC).", "Together these used 4.4 vCPU-hours.", "Its runs, timed or not, include those on its pure end members."]}}